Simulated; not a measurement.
{"formula": "BaPdO2", "space_group": "Cmcm", "property": "spin–orbit splittings at the band edges", "method": {"name": "r²SCAN with spin–orbit coupling", "program": "dft", "known_error": "In our tests on 11 semiconductors with no atom heavier than tellurium, r²SCAN's split-off energies were typically 5% under the measured ones (in Carrier and Wei, arXiv:cond-mat/0403409), while its gaps are usually too narrow, and its spin splittings have had only one test against measurement (Sakano et al., arXiv:1205.3005)."}, "notes": ["The bands, and so the gap, were made self-consistent with spin–orbit coupling, with no atom moved.", "The crystal has an inversion, which with time reversal keeps every level twofold, so no band's spins are split.", "Coordinates of k are in the reciprocal axes of the conventional cell.", "The remaining notes are on the crystal's structure and ground state.", "In our tests on compounds of Rh, Ir, Pd, Pt or Au with oxygen or a halogen, the gap in r²SCAN was typically 30 to 50% narrower than HSE06's, which may itself be too wide."], "caution": "The crystal's structure or ground state is in some doubt; see the notes after the results.", "structure": {"cell": {"a": 4.553, "b": 11.133, "c": 5.998}, "sites": [["Ba", "4c", 0, 0.1889, 0.25], ["Pd", "4c", 0, 0.4938, 0.25], ["O", "8f", 0, 0.376, 0.5103]], "relaxed_in": "r²SCAN", "starting_structure": "a calculated one, made by putting other elements into a structure from the Materials Project or the Crystallography Open Database and relaxing it with the learned potential PET-OMat"}, "values": {"r²SCAN_gap_without_the_coupling_eV": 1.91, "r²SCAN_gap_with_the_coupling_eV": 1.9, "valence_top_at": "near k = (0.39, 0, 0)", "conduction_bottom_at": "near k = (0, 0, 0.48)", "valence_spin_splitting_meV": 0, "valence_spin_splitting_coefficient_α_eV_Å": 0, "conduction_spin_splitting_meV": 0, "conduction_spin_splitting_coefficient_α_eV_Å": 0}, "ground_state": {"method": "r²SCAN", "program": "dft", "energy_above_hull_meV_per_atom": 21, "magnetic_order": "none"}, "notes_on_the_results": {"notes": ["Without the coupling, neither edge is a threefold level that lies clear of the other bands, so no split-off energy is given.", "The remaining notes are on the crystal's structure and ground state.", "The crystal lies 21 meV per atom above another structure of this formula, one from our own calculations in space group Pnma."]}, "run_times": {"this_property": ["r²SCAN+SOC single point with band energies (8 atoms, 72 k-points, with a search for the band edges over many further k-points): 10 s on 16 vCPUs (AMD EPYC)."]}}